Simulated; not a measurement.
{"reaction": "[TaO(OH)₃(H₂O)₂] + H₃PO₄ ⇌ [Ta(HPO₄)(OH)₃(H₂O)₂] + H₂O", "what": "Exchange of hydroxide, oxide or water for H₃PO₄, to give Ta(V) with 1 × phosphate, at a net charge of 0", "ligand": {"name": "phosphate", "as_a_neutral_molecule": "H₃PO₄", "SMILES_without_its_movable_protons,_and_with_its_donors_numbered": "[O-:1]P([O-:2])([O-:3])=[O:4]"}, "about": "An equilibrium in water at 25 °C and infinite dilution, of the sort that decides what wet etches, cleans and polishes dissolve and keep in solution. A complex here has one central atom, and is given in its lowest form found, with whatever number of bound waters that has. Ions and ligands are crossed to fill series, so many of these species would really precipitate, polymerise or react further, or form too slowly to be seen, and none of that is considered.", "series": ["Exchange of hydroxide, oxide or water for H₃PO₄, to give M(V) with 1 × phosphate, at a net charge of 0", "Exchange of hydroxide, oxide or water for L, with a charge of 0, to give Ta(V) with 1 × L, at a net charge of 0", "Exchange of hydroxide, oxide or water for H₃PO₄, to give Ta(V) with n × phosphate, at a net charge of 0", "Exchange of hydroxide, oxide or water for H₃PO₄, to give Ta(V) with 1 × phosphate, at a net charge of q"], "method": {"solvent": "There are two models of the water, both inside a continuum. The fuller one gives each solute 12 explicit outer waters, beyond any that are bound to its centre. The other has no outer waters. The continuum has no hydrogen bonds, and hydrates small or highly charged ions too weakly, so without outer waters a reaction that neutralises charge is often too favourable by many powers of ten.", "structures": "The learned potential OrbMol-v2, with a cheap continuum and corrections from DFT, searched the number of bound waters, the donors, the protons' places, the shape and the conformation. The lowest forms were then relaxed in B3LYP-D4 by PySCF, in C-PCM water with SMD's radii, with def2-SVP on H to F, def2-TZVP on heavier atoms (less the main groups' f functions), and diffuse functions on N, chalcogens and halogens. They were ranked by their free energy in ωB97M-V, the main method, less 8 kJ/mol for each bound water, which is our estimate of its gain from outer waters. The lowest was given outer waters, as were any close second and any likely form with one or two more bound waters, which may last only among outer ones. The lowest of those was then taken, by that method and the potential's vibrations, or by DFT's own where those were in doubt. It's used in every method. The model with no outer waters uses the form from which that cluster was begun, which needn't be its own lowest. Except under its clusters, a species is described below as it is with no outer waters.", "outer_waters": "The learned potential searched about 250 arrangements of the outer waters on that form, and B3LYP-D4 relaxed the whole of the likeliest cluster in which the solute keeps its protons and ligands. Its vibrations are from one-sided differences of DFT's forces, less the potential's estimate of their anharmonic error. A solute X has the chemical potential of X(H₂O)₁₂, less that of (H₂O)₁₂ at a twelfth of the liquid's concentration. One minimum so stands for the liquid's many arrangements. Bound waters may come off as it relaxes, which leaves more than 12 outer ones, and those further ones are subtracted at water's own chemical potential. The solute's conformation isn't searched again among the waters, so it may keep an inner hydrogen bond that they would really open. A free ligand, or an ion with only water's ligands, usually has the mean of two or three independent searches. Any CCSD(T) value with outer waters is ωB97M-V's, plus what CCSD(T) changes in the reaction without them, in which each proton is for this counted as H₃O⁺ less H₂O. There is none if a species has another form among the waters.", "free_energies": "All methods share the terms for nuclear motion: a rigid rotor with B3LYP-D4's unscaled harmonic vibrations, from differences of its forces, with Grimme's free-rotor entropy for modes under about 100 cm⁻¹. Small imaginary wavenumbers, which waters' nearly free turns often give, count as real. The terms include the spin's multiplicity and the symmetry number, which for a complex and its clusters is that of its donors on the nearest ideal polyhedron, halved if it's chiral and its ligand isn't. A linear complex has the whole molecule's, if that is larger. Other forms, conformers and orbital degeneracy aren't counted. Solutes are at 1 mol/L, and water is the pure liquid.", "stand_ins": "So it searched again, with a closed-shell element standing in for the centre, for the outer waters of [TaO(OH)₃(H₂O)₂], and for the outer waters of [Ta(HPO₄)(OH)₃(H₂O)₂]. DFT relaxed both results with the real element, and the second was taken if it was clearly lower or a new form.", "energies": "Final energies are single points by PySCF, in the def2-TZVPD basis with density fitting, in SMD's continuum of water at 25 °C, with SMD18's radii for Br and I and at least 2 Å for each metal. Elements past Kr have def2's scalar-relativistic core potentials, and there is no other relativity, no spin–orbit coupling and no counterpoise correction. The second continuum is C-PCM, with 1.2 times the van der Waals radii (1.32 Å for H, and at least 2.4 Å for metals) and no surface tensions. The values in a vacuum are on the same structures. There most ions with two or more negative charges don't bind their last electrons, which only the basis holds in. CCSD(T) is a composite estimate of its basis limit in a vacuum, with ωB97M-V's solvation energy added: Hartree–Fock in quadruple zeta, MP2's correlation extrapolated from triple and quadruple zeta (both by PySCF), and Psi4's DLPNO-CCSD(T) less its local MP2 in triple zeta, with its normal cut-offs, but for a tight one on pairs and looser ones on triples. The bases are jun-cc-pV(n+d)Z for H, B to F and Al to Cl, cc-pwCVnZ for the d block, and aug-cc-pwCVnZ less its highest diffuse shell for the heavier p block, with core potentials from Cu on. The d block's outer cores and the heavier p block's d shells are correlated, and other cores are frozen. On 14 small reactions of ours, the local approximation was 0.014 eV (0.6% of their mean size) from canonical CCSD(T) on average, and at most 0.04 eV (3%), and bound every complex a little too weakly. The local approximation can err more for a metal's oxo ions than for other species. On seven such reactions it was within 0.04 eV of canonical CCSD(T) for four, and off by 1.0, 2.2 and 2.3 powers of ten for the rest, the last being for HMnO₄'s pKa with no outer waters, which it puts at −2.0 against the canonical −4.3 (about 50% off).", "water": "With outer waters, a water molecule's chemical potential is the step from (H₂O)₁₂ to (H₂O)₁₃, by the means of about 16 searches of each. Without them, it's that of one molecule in the continuum, at 55.34 mol/L.", "properties": "Charges, spins and Wiberg's bond orders are of ωB97M-V's orbitals in SMD, in intrinsic atomic orbitals that are built on the free atoms' Hartree–Fock orbitals. The frontier levels are that calculation's too, where the lowest empty one is often a diffuse state, and the dipole is about the centre of mass.", "tests": "Of 464 species that were searched again with twice the starts, 13 came out over 14 kJ/mol lower with outer waters, which is 2.5 powers of ten in a constant, and 13 as much higher. The largest fall was 25 kJ/mol. Of 925 searches of outer waters on ions that had several, 1 ended over 25 kJ/mol above their middle one, or the lower of two. Such a stray is left out, but wouldn't be noticed in a complex with a ligand, which nearly always has only one. In 189 reactions with no outer waters, ωB97M-V/def2-QZVPPD was 2.9 kJ/mol from the main method on average (4.2% of their free energies' mean size). In 189 reactions with no outer waters, ωB97M-V by Psi4 was 0.9 kJ/mol from the main method on average (1.3% of their free energies' mean size).", "runs": "The runs below include those on rival forms, whose warnings needn't apply to the forms that are used."}, "results": [{"model": "with 12 outer waters", "equation": "[TaO(OH)₃(H₂O)₂] + H₃PO₄ ⇌ [Ta(HPO₄)(OH)₃(H₂O)₂] + H₂O", "known_error": "We found too few measured constants of this sort to check it. As a rough guide, this is the check of our binding constants. Against 553 binding constants that were measured, or follow from measured constants, ωB97M-V's values with 12 outer waters were 2.5 powers of ten off on average (50% of their mean size), with a mean error of +1.8.", "scatter": "Independent searches of one solute's outer waters scatter by about 6 kJ/mol, which here is a standard deviation of about 1.4 in the value.", "log₁₀ K of exchange": {"ωB97M-V": 5.8, "PBE0-D3(BJ)": 5.8, "r²SCAN-D4": 4.6}}, {"model": "with no outer waters", "equation": "[TaO(OH)₃(H₂O)₂] + H₃PO₄ ⇌ [Ta(HPO₄)(OH)₃(H₂O)₂] + H₂O", "known_error": "We found too few measured constants of this sort to check it. As a rough guide, this is the check of our binding constants. Against 553 binding constants that were measured, or follow from measured constants, ωB97M-V's values with no outer waters were 9.3 powers of ten off on average (185% of their mean size), with a mean error of +9.3.", "log₁₀ K of exchange": {"ωB97M-V": 8.0, "PBE0-D3(BJ)": 8.8, "r²SCAN-D4": 8.7, "LC-ωPBE-D3(BJ)": 9.2}, "in_another_continuum": {"ωB97M-V in C-PCM": 7.7}}], "free_energy's_parts_kJ_per_mol": {"ωB97M-V energy in a vacuum": -128.9, "ωB97M-V SMD solvation": 57.5, "B3LYP-D4 nuclear motion, with spin and symmetry": 25.9, "total with no outer waters": -45.5, "ωB97M-V change to the model with outer waters": 12.4, "total with 12 outer waters": -33.1}, "species": [{"species": "[TaO(OH)₃(H₂O)₂]", "spin": "singlet", "coordination_number": 6, "shape": "distorted octahedral", "opposite_each_other": ["H₂O and O", "H₂O and OH", "OH and OH"], "bonds_to_the_centre": [{"donor": "O", "B3LYP-D4_lengths_Å": [1.771], "ωB97M-V_bond_orders": [1.7]}, {"donor": "OH", "B3LYP-D4_lengths_Å": [1.96, 1.98, 1.981], "ωB97M-V_bond_orders": [0.83, 0.78, 0.77]}, {"donor": "H₂O", "B3LYP-D4_lengths_Å": [2.268, 2.445], "ωB97M-V_bond_orders": [0.3, 0.19]}], "ωB97M-V_charges_e": {"Ta": 1.89, "OH, on average": -0.46, "H₂O, on average": 0.16, "O": -0.81}, "most_positive_proton": {"on": "O", "ωB97M-V_charge_e": 0.441, "B3LYP-D4_bond_length_Å": 0.971}, "ωB97M-V_levels_eV": {"highest filled": -10.552, "lowest empty": 0.612}, "ωB97M-V_dipole_D": 18.75, "ωB97M-V_SMD_solvation_energy_kJ_per_mol": -246.6, "CCSD_T1_diagnostic": 0.0189, "B3LYP-D4_zero_point_energy_kJ_per_mol": 237.2, "symmetry_number": 1, "searched": {"relaxations by the learned potential": 264, "constitutions ranked by DFT": 14, "forms that DFT began to relax": 7}, "other_forms": [{"form": "[Ta(OH)₅(H₂O)]", "spin": "singlet", "shape": "octahedral", "donors": {"OH": 5, "H₂O": 1}, "free_energy_above_it_with_no_outer_waters_kJ_per_mol": {"ωB97M-V": -6.3, "PBE0-D3(BJ)": -4.6, "r²SCAN-D4": -7.1, "LC-ωPBE-D3(BJ)": -8.1}}, {"form": "[Ta(OH)₅]", "spin": "singlet", "shape": "trigonal bipyramidal", "donors": {"OH": 5}, "free_energy_above_it_with_no_outer_waters_kJ_per_mol": {"ωB97M-V": 4.1, "PBE0-D3(BJ)": -0.4, "r²SCAN-D4": 3.8, "LC-ωPBE-D3(BJ)": -0.5}}], "forms_compared_with_outer_waters": {"about": "Each is from its own search, and as DFT left it. Their free energies are by ωB97M-V and the learned potential's vibrations, and are unsure by about 10 kJ/mol. ", "forms": [{"form": "[TaO(OH)₃(H₂O)₂]", "spin": "singlet", "shape": "octahedral", "donors": {"OH": 3, "H₂O": 2, "O": 1}, "free_energy_kJ_per_mol": 0}, {"form": "[Ta(OH)₅(H₂O)]", "spin": "singlet", "shape": "octahedral", "donors": {"OH": 5, "H₂O": 1}, "free_energy_kJ_per_mol": 1}]}, "its_clusters_with_outer_waters": [{"hydrogen_bonds_given_to_the_outer_waters": 6, "hydrogen_bonds_taken_from_them": 4, "ωB97M-V_charge_on_them_e": 0.1, "B3LYP-D4_bonds_to_the_centre_Å": {"O": [1.796], "OH": [1.96, 1.962, 2.007], "H₂O": [2.196, 2.381]}, "ωB97M-V_chemical_potential_less_that_with_no_outer_waters_kJ_per_mol": -24.8}, {"hydrogen_bonds_given_to_the_outer_waters": 7, "hydrogen_bonds_taken_from_them": 6, "ωB97M-V_charge_on_them_e": 0.1, "B3LYP-D4_bonds_to_the_centre_Å": {"O": [1.787], "OH": [1.928, 1.988, 2.009], "H₂O": [2.242, 2.423]}, "ωB97M-V_chemical_potential_less_that_with_no_outer_waters_kJ_per_mol": -14.5}]}, {"species": "H₃PO₄", "spin": "singlet", "the_ligands'_movable_protons_are_on": {"phosphoryl O": 3}, "most_positive_proton": {"on": "O", "ωB97M-V_charge_e": 0.447, "B3LYP-D4_bond_length_Å": 0.974}, "ωB97M-V_most_negative_donor's_charge_e": -1.07, "ωB97M-V_levels_eV": {"highest filled": -11.411, "lowest empty": 0.732}, "ωB97M-V_dipole_D": 5.22, "ωB97M-V_SMD_solvation_energy_kJ_per_mol": -77.8, "CCSD_T1_diagnostic": 0.0125, "B3LYP-D4_zero_point_energy_kJ_per_mol": 125.3, "symmetry_number": 1, "searched": {"relaxations by the learned potential": 176, "constitutions ranked by DFT": 1, "forms that DFT began to relax": 5}, "its_clusters_with_outer_waters": [{"hydrogen_bonds_given_to_the_outer_waters": 3, "hydrogen_bonds_taken_from_them": 3, "ωB97M-V_charge_on_them_e": 0.23, "ωB97M-V_chemical_potential_less_that_with_no_outer_waters_kJ_per_mol": -22.8}, {"hydrogen_bonds_given_to_the_outer_waters": 3, "hydrogen_bonds_taken_from_them": 5, "ωB97M-V_charge_on_them_e": 0.2, "ωB97M-V_chemical_potential_less_that_with_no_outer_waters_kJ_per_mol": -31.6}, {"hydrogen_bonds_given_to_the_outer_waters": 3, "hydrogen_bonds_taken_from_them": 4, "ωB97M-V_charge_on_them_e": 0.23, "ωB97M-V_chemical_potential_less_that_with_no_outer_waters_kJ_per_mol": -32.0}]}, {"species": "[Ta(HPO₄)(OH)₃(H₂O)₂]", "spin": "singlet", "coordination_number": 6, "shape": "distorted octahedral", "opposite_each_other": ["H₂O and OH", "H₂O and OH", "OH and phosphoryl O of HPO₄"], "bonds_to_the_centre": [{"donor": "phosphoryl O of HPO₄", "B3LYP-D4_lengths_Å": [1.972], "ωB97M-V_bond_orders": [0.75]}, {"donor": "OH", "B3LYP-D4_lengths_Å": [1.899, 1.909, 1.912], "ωB97M-V_bond_orders": [1.02, 0.97, 0.97]}, {"donor": "H₂O", "B3LYP-D4_lengths_Å": [2.192, 2.261], "ωB97M-V_bond_orders": [0.39, 0.31]}], "ωB97M-V_charges_e": {"Ta": 2.02, "HPO₄": -1.29, "OH, on average": -0.34, "H₂O, on average": 0.14}, "the_ligands'_movable_protons_are_on": {"phosphoryl O": 1}, "most_positive_proton": {"on": "O", "ωB97M-V_charge_e": 0.442, "B3LYP-D4_bond_length_Å": 0.971}, "ωB97M-V_levels_eV": {"highest filled": -10.511, "lowest empty": 0.632}, "ωB97M-V_dipole_D": 17.95, "ωB97M-V_SMD_solvation_energy_kJ_per_mol": -236.1, "CCSD_T1_diagnostic": 0.0173, "B3LYP-D4_zero_point_energy_kJ_per_mol": 303.7, "symmetry_number": 1, "searched": {"relaxations by the learned potential": 660, "constitutions ranked by DFT": 84, "forms that DFT began to relax": 20}, "other_forms": [{"form": "[Ta(H₂PO₄)(OH)₄(H₂O)]", "spin": "singlet", "shape": "octahedral", "donors": {"phosphoryl O of H₂PO₄": 1, "OH": 4, "H₂O": 1}, "the_ligands'_movable_protons_are_on": {"phosphoryl O": 2}, "free_energy_above_it_with_no_outer_waters_kJ_per_mol": {"ωB97M-V": -6.4, "PBE0-D3(BJ)": -4.0, "r²SCAN-D4": -3.5, "LC-ωPBE-D3(BJ)": -5.3}}, {"form": "[Ta(HPO₄)(OH)₃(H₂O)]", "spin": "singlet", "shape": "octahedral", "donors": {"phosphoryl O of HPO₄": 2, "OH": 3, "H₂O": 1}, "the_ligands'_movable_protons_are_on": {"phosphoryl O": 1}, "free_energy_above_it_with_no_outer_waters_kJ_per_mol": {"ωB97M-V": -7.0, "PBE0-D3(BJ)": -3.9, "r²SCAN-D4": 0.0, "LC-ωPBE-D3(BJ)": -7.3}}], "B3LYP-D4_harmonic_wavenumbers_cm⁻¹": "52 79 109 126 147 162 176 185 200 209 227 239 251 258 270 288 294 333 345 368 380 408 419 429 447 486 499 526 577 589 654 656 690 772 785 820 912 1004 1020 1058 1216 1582 1609 2719 3457 3747 3790 3792 3795 3807 3821", "B3LYP-D4_atoms_Å": "Ta 0.000 0.000 0.000; O -0.326 0.612 1.847; P -1.177 0.284 3.152; O -0.965 1.326 4.191; O -2.575 -0.062 2.701; O -0.534 -1.138 3.632; O -0.178 -1.135 -1.525; O 0.219 -1.966 1.096; O -2.138 -0.440 0.211; O 1.910 0.074 0.054; O -0.290 1.692 -0.813; H 2.518 -0.612 0.368; H -0.205 -2.754 0.719; H 0.264 -1.039 4.178; H -0.010 -1.937 2.055; H -2.510 -1.248 -0.176; H -0.437 1.890 -1.751; H -2.479 -0.350 1.172; H -0.821 -1.814 -1.774", "forms_compared_with_outer_waters": {"about": "Each is from its own search, and as DFT left it. Their free energies are by ωB97M-V and the learned potential's vibrations, and are unsure by about 10 kJ/mol. ", "forms": [{"form": "[Ta(HPO₄)(OH)₃(H₂O)₂]", "spin": "singlet", "shape": "octahedral", "donors": {"phosphoryl O of HPO₄": 1, "OH": 3, "H₂O": 2}, "the_ligands'_movable_protons_are_on": {"phosphoryl O": 1}, "free_energy_kJ_per_mol": 0}, {"form": "[Ta(H₂PO₄)(OH)₄(H₂O)]", "spin": "singlet", "shape": "octahedral", "donors": {"phosphoryl O of H₂PO₄": 1, "OH": 4, "H₂O": 1}, "the_ligands'_movable_protons_are_on": {"phosphoryl O": 2}, "free_energy_kJ_per_mol": 16}]}, "its_clusters_with_outer_waters": [{"hydrogen_bonds_given_to_the_outer_waters": 6, "hydrogen_bonds_taken_from_them": 6, "ωB97M-V_charge_on_them_e": 0.2, "B3LYP-D4_bonds_to_the_centre_Å": {"phosphoryl O of HPO₄": [2.003], "OH": [1.877, 1.882, 1.948], "H₂O": [2.221, 2.222]}, "ωB97M-V_chemical_potential_less_that_with_no_outer_waters_kJ_per_mol": -45.1}], "the_first_cluster's_B3LYP-D4_atoms_Å": "Ta 0.000 0.000 0.000; O -0.870 0.541 1.721; P -2.019 0.160 2.724; O -2.087 1.182 3.823; O -3.285 -0.093 1.930; O -1.570 -1.265 3.321; O 0.323 -1.165 -1.528; O -0.010 -1.932 1.095; O -2.109 -0.541 -0.443; O 1.796 0.230 0.497; O -0.285 1.659 -0.842; H 2.466 -0.460 0.827; H -0.328 -2.783 0.684; H -0.829 -1.219 4.011; H -0.450 -1.890 1.970; H -2.266 -1.387 -0.940; H -1.125 2.207 -0.948; H -2.721 -0.484 0.337; H -0.361 -1.767 -1.889; O -1.171 -4.189 0.309; H -1.791 -4.147 1.092; H -0.716 -5.044 0.356; O -4.904 -2.257 1.591; H -5.069 -2.296 0.637; H -4.355 -1.446 1.721; O 3.400 -1.664 1.232; H 3.022 -2.023 2.072; H 3.100 -2.276 0.519; O -2.482 3.069 -1.058; H -2.853 3.006 -1.951; H -3.180 2.693 -0.458; O -4.354 2.091 0.660; H -4.005 1.294 1.129; H -5.156 1.786 0.208; O 0.412 1.601 4.885; H -0.511 1.582 4.529; H 0.345 2.041 5.746; O 2.377 -3.026 -0.961; H 1.912 -3.847 -0.740; H 1.660 -2.386 -1.175; O -2.752 -3.765 2.433; H -2.295 -3.006 2.845; H -3.584 -3.358 2.091; O 0.458 -1.092 4.958; H 0.308 -1.408 5.862; H 0.548 -0.101 5.028; O -1.952 -2.780 -1.846; H -2.567 -3.174 -2.481; H -1.757 -3.464 -1.160; O -2.722 0.298 6.369; H -2.507 0.596 5.454; H -2.777 -0.666 6.299; O 2.378 -2.612 3.615; H 1.713 -2.048 4.074; H 1.932 -3.462 3.485"}], "run_times": ["a search by a learned potential (OrbMol-v2, with a cheap continuum), with single points by B3LYP-D4 in C-PCM water in PySCF, 3 runs (3 to 14 atoms): 18 to 81 s each on 8 vCPUs (AMD EPYC, Intel Xeon).", "relaxation of the likeliest forms by B3LYP-D4 in C-PCM water, in PySCF, 4 runs (14 to 22 atoms): 387 to 734 s each on 8 vCPUs (AMD EPYC).", "a search by a learned potential (OrbMol-v2, with a cheap continuum), with single points and forces by B3LYP-D4 in C-PCM water in PySCF (20 atoms): 181 s on 8 vCPUs (AMD EPYC).", "relaxation of the likeliest forms by B3LYP-D4 in C-PCM water, in PySCF, 3 runs (3 to 11 atoms): 17 to 136 s each on 4 vCPUs (AMD EPYC, Intel Xeon).", "vibrations by B3LYP-D4 in C-PCM water, in PySCF, 3 runs (3 to 11 atoms): 5 to 230 s each on 4 vCPUs (AMD EPYC, Intel Xeon).", "def2-TZVPD single points in PySCF, in four functionals in SMD water, and in ωB97M-V also in C-PCM and a vacuum, 21 runs (3 to 22 atoms): 11 to 755 s each on 4 vCPUs (AMD EPYC, Intel Xeon).", "vibrations by B3LYP-D4 in C-PCM water, in PySCF, 5 runs (14 to 19 atoms): 143 to 601 s each on 16 vCPUs (AMD EPYC, Intel Xeon).", "a search for forms with more bound waters by a learned potential (OrbMol-v2, with a cheap continuum), with single points by B3LYP-D4 in C-PCM water in PySCF, 2 runs (17 to 22 atoms): 41 to 82 s each on 8 vCPUs (AMD EPYC, Intel Xeon).", "a search of outer waters by a learned potential (OrbMol-v2, with a cheap continuum), 9 runs (44 to 55 atoms): 566 to 1,109 s each on 32 vCPUs (AMD EPYC, Intel Xeon).", "relaxation with outer waters by B3LYP-D4 in C-PCM water, in PySCF, 15 runs (44 to 55 atoms): 409 to 1,772 s each on 16 vCPUs (AMD EPYC, Intel Xeon).", "a search of outer waters by a learned potential (OrbMol-v2, with a cheap continuum), with a closed-shell stand-in for the centre, 6 runs (50 to 55 atoms): 758 to 1,395 s each on 32 vCPUs (AMD EPYC, Intel Xeon).", "def2-TZVPD single points in PySCF, in three functionals in SMD water, 7 runs (44 to 50 atoms): 518 to 1,145 s each on 16 vCPUs (AMD EPYC, Intel Xeon).", "vibrations with outer waters by B3LYP-D4 in C-PCM water, in PySCF, 10 runs (44 to 55 atoms): 1,331 to 2,136 s each on 32 vCPUs (AMD EPYC, Intel Xeon).", "a search by a learned potential (OrbMol-v2, with a cheap continuum), with single points by B3LYP-D4 in C-PCM water in PySCF (22 atoms): 258 s on 16 vCPUs (Intel Xeon).", "a search by a learned potential (OrbMol-v2, with a cheap continuum), with single points and forces by B3LYP-D4 in C-PCM water in PySCF, 2 runs (22 atoms): 364 to 426 s each on 16 vCPUs (AMD EPYC, Intel Xeon).", "def2-TZVPD single points in PySCF, in three functionals in SMD water, 2 runs (55 atoms): 780 to 909 s each on 32 vCPUs (AMD EPYC)."]}